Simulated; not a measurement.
{"formula": "MnCoNiGe", "space_group": "F-43m", "property": "Bader charges", "method": {"name": "r²SCAN, with Bader's analysis of the density", "program": "our DFT code", "known_error": "In our tests on over 100 crystals, our DFT code's and VASP's mean charges of an element differed by 0.01 e in the median, and by about 0.3 e at most, in perchlorates, where our DFT code's match a calculation with all the electrons."}, "notes": ["A Bader charge is not an oxidation state: in a salt it's usually smaller, and in an alloy it also counts how the atoms share the space.", "Our own script averages the atoms' charges, and gives any maximum of the density on a bond between two like atoms of a non-metal or metalloid to those atoms.", "Electrons between the atoms, as in an electride, count as an atom's unless the density has a maximum there.", "The remaining notes are on the crystal's structure and ground state.", "r²SCAN puts the magnetic metals Cr, Fe and Co too low in energy beside many of their compounds, so one that has been made can seem unstable, most of all where that element is among its competing phases.", "r²SCAN can give a metal moments that are too large, or that the real one lacks, and can choose the wrong order."], "caution": "The crystal's structure or ground state is in some doubt; see the notes after the results.", "values": {"mean_charges_e": {"Mn": 0.66, "Co": -0.14, "Ni": -0.35, "Ge": -0.17}, "mean_basin_volumes_Å3": {"Mn": 10.3, "Co": 11.7, "Ni": 12.1, "Ge": 14.2}}, "structure": {"cell": {"a": 5.781}, "sites": [["Mn", "4a", 0, 0, 0], ["Co", "4c", 0.25, 0.25, 0.25], ["Ni", "4d", 0.75, 0.75, 0.75], ["Ge", "4b", 0.5, 0.5, 0.5]], "relaxed_in": "r²SCAN", "starting_structure": "a calculated one from the Alexandria database"}, "ground_state": {"method": "r²SCAN", "program": "our DFT code", "energy_above_hull_meV_per_atom": 13, "magnetic_order": "ferromagnetic"}, "notes_on_the_results": {"notes": ["The remaining notes are on the crystal's structure and ground state.", "The crystal's relaxation moved far from the starting structure.", "The crystal's relaxation began in space group I-4m2 with 4 atoms in the primitive cell, and ended within 0.03 Å of the higher symmetry of space group F-43m."]}, "run_times": {"this_property": ["Our DFT code, r²SCAN single point with Bader charges (4 atoms, 16×16×16 k-mesh, spin-polarised): 83 s on 4 vCPUs (Intel Xeon)."]}}